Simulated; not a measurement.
{"material": "amorphous SiO₂/largely crystalline HfO₂ with an oxide layer of 75% Ti and 25% Li", "family": "dipole layers between amorphous silica and largely crystalline hafnia", "design": {"dopant": "Li", "codopant": "Ti", "share": 75}, "added_cations_1e14_per_cm2": {"Li": 1.81, "Ti": 5.44}, "method": "Learned potentials made this structure. NEP89 quenched the two films, and PET-MAD relaxed them, and then, with every mass set to 25 u, melted the middle of the stack at 5000 K, held it at 3200 K for 4.5 ps, cooled it to 1400 K in 9 ps and then to 100 K, and relaxed it. r²SCAN at 500 eV (PAW, Γ point, dipole correction) then relaxed it for up to 12 steps, towards 0.12 eV/Å. Atoms tagged 0 stayed where the potentials put them, and those tagged 2 moved as one body. The undoped stacks' and crystalline oxides' values were calculated beforehand in the DFT code, with the same PAW files. A threshold shift is the vacuum step of a blank, which is the same stack with a layer of HfO₂, less this stack's.", "check_against_measurements": "This method missed its check: for six elements, differences between mean shifts were 0.32 V off, where 0.25 was allowed and predicting no change gives 0.44. That supports a large change's direction, and not its size. The other quantities are unchecked. No measured shift was compared for Li. Measured with Ti alone, in other stacks: about +0.25 V for 1 nm of its oxide (Maeng et al., Applied Physics Letters 96, 082905, 2010).", "limits": "There is no silicon channel, gate metal or fixed charge, and the layer was put at the interface by hand. The potentials have no explicit long-range electrostatics. PET-MAD's energies favour large dipoles more than r²SCAN's do, so it probably exaggerates differences between layers. The slab's free faces can set its gap. The melt's height is fixed by an assumed volume for each oxide, which the added thickness mostly repeats.", "note": "This is one small glass. Its step scatters from glass to glass by 0.6 to 1.2 V, depending on the layer, so only the mean of many is a prediction. A state's shares are as the DFT code divides it among the atoms, and another division would give other shares.", "zero_of_the_shifts": "The blank only adds HfO₂ to HfO₂, which should shift nothing, yet its vacuum step lies 0.26 ± 0.05 V from that of the stack with no layer, for an unknown cause. So the zero of these shifts is unsure by about that much, and those from the blank were mostly more negative than the measured ones.", "threshold_shift_of_all_cells_V": {"mean": -0.454, "standard_error": 0.077, "cells": 128, "mean_from_the_stack_with_no_layer": -0.189}, "r2SCAN": {"vacuum_step_hafnia_less_silica_eV": -1.065, "slab_gap_eV": 3.002, "highest_filled_state_shares": {"Si": 0.0, "O": 0.96, "Hf": 0.04, "Li": 0.0, "Ti": 0.0}, "lowest_empty_state_shares": {"Si": 0.0, "O": 0.21, "Hf": 0.03, "Li": 0.0, "Ti": 0.76}, "threshold_shift_V": -0.308, "largest_force_left_eV_per_angstrom": 0.103, "dopants": {"Li": {"effective_coordination_number": 2.95, "oxygen_bond_angstrom": 1.894, "share_of_its_oxygens_on_Si": 0.8, "share_of_its_oxygens_on_Hf": 0.4}, "Ti": {"effective_coordination_number": 4.13, "oxygen_bond_angstrom": 1.849, "share_of_its_oxygens_on_Si": 0.36, "share_of_its_oxygens_on_Hf": 0.5}}, "Si_O_Si_bridges": 41, "oxygens_on_one_Si": 14, "O_O_bonds": 0}, "structure_from_the_learned_potentials": {"cell_angstrom": [10.5, 10.5, 29.0], "elements": "Si Si Si O Si O Si O O O O Si Si Si Si O O Si O Si Si O O Si O Si O O Si O O Si O Si O Si Si O Si Si Si O O O O O O O O Si O O O O Si O O O O O O O O O O O O O O O O O O Hf Hf O O O O O O O O O Hf O O O O O O O O Hf O O O Hf O Hf O O Hf O Hf Hf Hf O O O Hf O O Hf Hf O O Hf O O Hf Hf O O O Hf Hf O O Hf Hf O Hf O O O O Hf Hf O O Hf O O O O Li Ti O Ti O O O O O Ti Ti O Ti O Ti O O Li O", "tags": "101111000111011101011101101001101000010001110000010101001001000001010111211112112111222122212111221211221122222222112222112121111211212112121221111111111111111111111", "positions_angstrom": [[4.605, 6.281, 10.764], [4.583, 10.281, 6.425], [4.306, 7.731, 13.607], [0.653, 0.481, 11.512], [9.105, 8.31, 12.355], [8.312, 3.834, 10.371], [7.96, 3.932, 8.81], [3.571, 0.845, 5.667], [2.392, 4.998, 7.929], [1.284, 3.467, 13.564], [5.806, 6.967, 9.932], [3.583, 2.667, 15.717], [2.43, 1.911, 6.184], [5.909, 2.797, 13.48], [4.495, 3.222, 10.771], [2.849, 0.594, 10.047], [4.439, 0.126, 8.028], [1.67, 4.026, 12.07], [9.932, 1.533, 7.683], [9.396, 3.658, 11.548], [9.528, 0.664, 11.538], [4.573, 6.914, 12.232], [4.771, 2.489, 9.205], [1.652, 10.102, 10.534], [5.037, 4.725, 10.744], [3.667, 1.329, 8.829], [3.219, 6.421, 9.965], [2.744, 3.464, 5.755], [8.448, 7.494, 6.981], [7.998, 7.389, 13.035], [2.216, 8.815, 11.322], [3.612, 7.319, 6.712], [1.862, 5.628, 12.212], [7.721, 10.218, 6.243], [0.664, 5.128, 6.063], [2.115, 6.365, 8.76], [6.062, 6.389, 8.45], [9.208, 2.124, 12.212], [2.249, 4.91, 6.304], [8.604, 1.15, 8.537], [9.87, 1.815, 6.079], [2.949, 3.292, 11.314], [9.339, 8.022, 10.777], [7.488, 6.677, 15.677], [9.361, 3.34, 5.742], [0.924, 1.578, 5.614], [7.606, 2.42, 8.352], [9.434, 7.773, 8.259], [8.337, 8.736, 5.941], [10.33, 8.021, 9.515], [4.711, 6.505, 7.59], [5.352, 2.511, 11.964], [7.852, 10.403, 7.856], [8.87, 9.959, 12.42], [9.651, 4.77, 6.485], [9.295, 4.494, 8.058], [0.767, 6.685, 9.595], [6.132, 10.405, 5.898], [3.072, 6.178, 5.655], [9.117, 4.783, 12.608], [4.128, 8.732, 6.125], [7.008, 7.414, 7.675], [8.808, 6.131, 6.151], [6.715, 4.896, 8.44], [2.352, 7.602, 7.721], [0.047, 7.94, 13.033], [8.712, 0.802, 5.5], [0.678, 9.419, 9.401], [2.51, 1.845, 7.811], [8.93, 0.755, 10.053], [4.755, 2.366, 14.591], [0.433, 3.702, 11.043], [8.697, 1.622, 23.427], [2.616, 7.029, 19.404], [8.162, 10.217, 19.387], [9.852, 8.12, 15.962], [3.908, 2.582, 17.31], [8.667, 3.373, 21.472], [2.501, 1.477, 15.415], [4.733, 1.84, 19.878], [1.012, 8.608, 23.5], [9.516, 8.679, 19.901], [2.175, 2.273, 19.495], [2.842, 6.984, 17.365], [4.821, 5.11, 21.957], [8.7, 8.614, 23.436], [8.664, 10.361, 21.48], [0.346, 6.931, 18.172], [5.941, 3.363, 21.66], [3.451, 1.614, 23.439], [8.67, 6.872, 21.471], [4.928, 5.011, 19.838], [0.697, 6.866, 21.671], [3.738, 3.485, 19.178], [10.41, 1.433, 19.832], [7.507, 5.412, 19.305], [3.452, 8.605, 23.427], [7.411, 6.863, 23.053], [7.474, 1.462, 19.954], [10.077, 5.118, 21.958], [4.723, 0.183, 16.295], [6.339, 9.837, 18.801], [7.405, 3.368, 23.053], [3.418, 6.844, 21.479], [9.145, 6.798, 19.307], [5.359, 0.91, 18.22], [10.077, 8.613, 21.97], [3.411, 10.367, 21.482], [3.412, 3.354, 21.473], [3.45, 5.101, 23.433], [10.077, 1.616, 21.965], [1.01, 1.616, 23.495], [1.007, 5.116, 23.491], [7.408, 10.365, 23.061], [5.873, 6.443, 18.664], [4.547, 7.701, 19.41], [0.689, 3.366, 21.674], [2.162, 10.361, 23.07], [6.261, 8.611, 23.484], [0.69, 10.363, 21.687], [0.594, 3.504, 19.135], [9.977, 1.536, 17.068], [6.256, 5.114, 23.482], [7.265, 9.527, 15.428], [8.697, 5.122, 23.424], [8.006, 5.606, 14.046], [7.547, 3.283, 19.3], [1.767, 8.727, 19.762], [1.096, 0.482, 17.646], [2.16, 6.858, 23.064], [1.722, 0.225, 19.617], [1.373, 5.97, 15.532], [4.82, 1.615, 21.963], [10.068, 1.86, 15.191], [6.258, 1.621, 23.486], [6.41, 2.637, 17.861], [2.209, 4.89, 19.258], [4.828, 8.609, 21.96], [5.848, 0.029, 14.679], [5.936, 10.364, 21.676], [8.773, 0.051, 17.533], [2.161, 3.362, 23.062], [5.943, 6.86, 21.662], [0.845, 3.423, 17.079], [2.001, 9.042, 16.108], [10.071, 5.068, 19.911], [1.091, 1.617, 14.103], [3.619, 5.908, 16.072], [9.504, 4.717, 15.175], [0.973, 7.487, 16.535], [2.695, 7.873, 13.778], [4.961, 5.477, 17.199], [4.977, 9.188, 13.56], [9.181, 3.073, 18.23], [7.666, 7.66, 18.135], [0.672, 4.204, 15.34], [8.098, 8.194, 16.336], [3.413, 10.496, 18.425], [1.65, 7.44, 12.423], [6.55, 4.238, 13.752], [2.715, 0.027, 16.685], [4.677, 6.809, 14.882], [3.1, 4.185, 15.461], [8.689, 2.009, 14.046], [6.904, 1.546, 13.807]]}, "structure_after_r2SCAN": {"cell_angstrom": [10.5, 10.5, 29.0], "elements": "Si Si Si O Si O Si O O O O Si Si Si Si O O Si O Si Si O O Si O Si O O Si O O Si O Si O Si Si O Si Si Si O O O O O O O O Si O O O O Si O O O O O O O O O O O O O O O O O O Hf Hf O O O O O O O O O Hf O O O O O O O O Hf O O O Hf O Hf O O Hf O Hf Hf Hf O O O Hf O O Hf Hf O O Hf O O Hf Hf O O O Hf Hf O O Hf Hf O Hf O O O O Hf Hf O O Hf O O O O Li Ti O Ti O O O O O Ti Ti O Ti O Ti O O Li O", "tags": "101111000111011101011101101001101000010001110000010101001001000001010111211112112111222122212111221211221122222222112222112121111211212112121221111111111111111111111", "positions_angstrom": [[4.618, 6.262, 10.747], [4.583, 10.281, 6.425], [4.418, 7.681, 13.611], [0.69, 0.446, 11.481], [9.207, 8.304, 12.37], [8.38, 3.834, 10.36], [7.96, 3.932, 8.81], [3.571, 0.845, 5.667], [2.392, 4.998, 7.929], [1.429, 3.401, 13.55], [5.805, 6.979, 9.922], [3.837, 2.56, 15.702], [2.43, 1.911, 6.184], [6.121, 2.714, 13.439], [4.578, 3.2, 10.777], [2.868, 0.58, 10.037], [4.439, 0.126, 8.028], [1.766, 3.99, 12.061], [9.932, 1.533, 7.683], [9.503, 3.656, 11.509], [9.572, 0.656, 11.525], [4.591, 6.884, 12.213], [4.771, 2.489, 9.205], [1.685, 10.07, 10.51], [5.074, 4.717, 10.721], [3.667, 1.329, 8.829], [3.224, 6.406, 9.959], [2.744, 3.464, 5.755], [8.448, 7.494, 6.981], [8.149, 7.347, 13.084], [2.283, 8.793, 11.285], [3.612, 7.319, 6.712], [1.951, 5.591, 12.217], [7.721, 10.218, 6.243], [0.664, 5.128, 6.063], [2.115, 6.365, 8.76], [6.062, 6.389, 8.45], [9.303, 2.132, 12.186], [2.249, 4.91, 6.304], [8.604, 1.15, 8.537], [9.87, 1.815, 6.079], [3.05, 3.245, 11.343], [9.372, 8.022, 10.781], [7.692, 6.623, 15.704], [9.361, 3.34, 5.742], [0.924, 1.578, 5.614], [7.606, 2.42, 8.352], [9.434, 7.773, 8.259], [8.337, 8.736, 5.941], [10.343, 8.012, 9.51], [4.711, 6.505, 7.59], [5.498, 2.506, 11.935], [7.852, 10.403, 7.856], [8.937, 9.95, 12.426], [9.651, 4.77, 6.485], [9.295, 4.494, 8.058], [0.763, 6.664, 9.581], [6.132, 10.405, 5.898], [3.072, 6.178, 5.655], [9.293, 4.807, 12.562], [4.128, 8.732, 6.125], [7.008, 7.414, 7.675], [8.808, 6.131, 6.151], [6.715, 4.896, 8.44], [2.352, 7.602, 7.721], [0.177, 7.966, 13.003], [8.712, 0.802, 5.5], [0.711, 9.393, 9.374], [2.51, 1.845, 7.811], [8.941, 0.743, 10.048], [5.006, 2.276, 14.576], [0.546, 3.664, 11.01], [9.081, 1.516, 23.418], [2.998, 6.908, 19.396], [8.549, 10.145, 19.386], [10.129, 8.001, 15.939], [4.205, 2.458, 17.281], [9.05, 3.267, 21.464], [2.774, 1.357, 15.393], [5.089, 1.717, 19.867], [1.396, 8.502, 23.491], [9.873, 8.571, 19.884], [2.522, 2.174, 19.485], [3.134, 6.86, 17.344], [5.205, 5.004, 21.948], [9.084, 8.508, 23.427], [9.048, 10.255, 21.472], [0.662, 6.812, 18.152], [6.325, 3.258, 21.651], [3.835, 1.509, 23.43], [9.053, 6.766, 21.462], [5.308, 4.886, 19.825], [1.08, 6.761, 21.662], [4.109, 3.362, 19.161], [10.76, 1.299, 19.828], [7.869, 5.287, 19.286], [3.836, 8.499, 23.418], [7.794, 6.757, 23.044], [7.83, 1.359, 19.997], [10.461, 5.012, 21.949], [5.064, 0.082, 16.276], [6.725, 9.746, 18.788], [7.789, 3.262, 23.044], [3.801, 6.738, 21.47], [9.483, 6.693, 19.297], [5.706, 0.784, 18.203], [10.461, 8.507, 21.961], [3.795, 10.261, 21.473], [3.796, 3.249, 21.464], [3.834, 4.995, 23.424], [10.461, 1.51, 21.956], [1.394, 1.51, 23.486], [1.391, 5.01, 23.482], [7.792, 10.259, 23.052], [6.234, 6.285, 18.596], [4.918, 7.546, 19.329], [1.073, 3.26, 21.665], [2.545, 10.256, 23.061], [6.645, 8.505, 23.476], [1.074, 10.257, 21.678], [0.945, 3.408, 19.127], [10.333, 1.446, 17.047], [6.64, 5.008, 23.473], [7.568, 9.465, 15.406], [9.081, 5.016, 23.415], [8.217, 5.539, 14.068], [7.889, 3.165, 19.312], [2.14, 8.605, 19.742], [1.45, 0.39, 17.649], [2.544, 6.752, 23.055], [2.089, 0.118, 19.614], [1.627, 5.882, 15.507], [5.204, 1.509, 21.954], [10.319, 1.776, 15.172], [6.642, 1.515, 23.477], [6.724, 2.545, 17.88], [2.575, 4.777, 19.22], [5.212, 8.503, 21.951], [6.132, -0.078, 14.637], [6.32, 10.259, 21.667], [9.128, -0.028, 17.524], [2.545, 3.256, 23.053], [6.326, 6.754, 21.653], [1.142, 3.338, 17.048], [2.312, 8.933, 16.144], [10.444, 4.975, 19.904], [1.343, 1.531, 14.092], [3.885, 5.76, 16.085], [9.729, 4.673, 15.166], [1.259, 7.386, 16.529], [2.816, 7.899, 13.777], [5.251, 5.313, 17.171], [5.177, 9.096, 13.582], [9.525, 2.945, 18.249], [7.994, 7.55, 18.14], [0.906, 4.138, 15.328], [8.383, 8.119, 16.346], [3.768, 10.391, 18.414], [1.778, 7.421, 12.418], [6.797, 4.14, 13.741], [3.043, -0.077, 16.684], [4.82, 6.714, 14.84], [3.32, 4.064, 15.437], [8.9, 1.949, 14.062], [7.118, 1.451, 13.714]]}, "run_times": ["melt and quench of 2 cells with the learned potential PET-MAD, 64 runs (165 atoms): 2,270 to 5,485 s each on 4 vCPUs (AMD EPYC, Intel Xeon).", "r²SCAN relaxation, 128 runs (165 atoms): 124 to 843 s each on 16 vCPUs (AMD EPYC, Intel Xeon).", "HSE06 single point, 4 runs (165 atoms): 485 to 1,230 s each on 16 vCPUs (AMD EPYC, Intel Xeon)."]}